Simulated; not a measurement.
{"title": "A matched pair for the selective deposition of Mo: MoF₆, with SiMe₃(NMe₂) as the inhibitor, on Mo(110) and on Al₂O₃", "precursor": "MoF₆ [molybdenum hexafluoride]", "inhibitor": "SiMe₃(NMe₂) [(dimethylamino)trimethylsilane]", "co-reactant": "H₂ [hydrogen]", "series": ["Selective deposition: each precursor, after SiMe₃(NMe₂) [(dimethylamino)trimethylsilane], on two surfaces. The first is bare Mo(110), and the second is amorphous Al₂O₃ with 7.2 OH per nm²", "Selective deposition: MoF₆ [molybdenum hexafluoride], after each inhibitor, on two surfaces. The first is bare Mo(110), and the second is amorphous Al₂O₃ with 7.2 OH per nm²"], "method": "Plane-wave PAW DFT, on periodic slabs. Learned potentials quenched any glass and proposed the poses and paths, and r²SCAN+rVV10 refined the lowest, so it gives the structures, bond lengths and charges. The other functionals' energies are single points on those structures, with hybrids only where the slab has a gap. A lower pose or path may exist, and only a few sorts of first reaction were searched. On a layer those were up to three sorts at what is left of the surface, and one attack on the inhibitor.", "known_errors": "Such calculations failed our test of whether they predict a measured selectivity. A kinetic rule, which we fixed beforehand, turned their energies into a call of growth on one surface, on the other, or with no selectivity. It was right for 22 of 50 published cases (44%), where always saying “no selectivity” is right for 25. Of the 25 selective cases it got 6 and had 3 backwards, and it called 9 of the other 25 selective. Where all the functionals agreed it was right for 19 of 38. On 24 further cases it got 11, as does that same guess. This tests the slabs, the energies and that rule together, and says nothing of any one energy's accuracy. The simpler comparisons of rates that are given here weren't tested themselves, and neither they nor the methods' agreement should be read as a forecast of whether or where a film grows. Each surface is one small, ideal patch, which is taken to stay as it is. A rate is that of the most reactive site that was found, however scarce, so a face with few such sites can seem as reactive as one with many. Steps, grain boundaries, dirt, later reactions, the precursor's decomposition in the gas and the growth of nuclei are left out, so a ratio of first steps' rates isn't a film's selectivity. This method's transition states missed our check against measurements: r²SCAN+rVV10 put 18 of 19, mostly of small molecules on silicon and metals, lower against the gas than experiments do, and was off by 0.38 eV on average (76% of their mean size, or 3.7 decades in a rate at 250 °C), and rev-vdW-DF2 by 0.30 eV (59%). A second check judged r²SCAN+rVV10's mean errors by pass marks that we fixed beforehand. Its measurements are mostly of small molecules, and its desorptions mostly of weakly bound ones, near 200 K. The 55 free-energy barriers to desorption from metals were 22% off, mostly too high, which passes, but is no better than guessing one value for all (rev-vdW-DF2 was 30% off, mostly too low, and misses). Without Au and Ag r²SCAN+rVV10's error is 32%, which would miss. The 31 on bare oxides and graphite were 18% off, which passes (rev-vdW-DF2 was 29% off, and misses). The 20 prefactors of desorption were 1.5 decades off, mostly too high, which only just passes, but is no better than guessing one value for all. The 16 free-energy barriers to a first reaction on metals were 26% off, mostly too low, which misses (rev-vdW-DF2 was 26% off, mostly too low, and misses). The 14 free-energy barriers to a layer's decomposition on metals were 51% off, mostly too high, which misses, and is no better than guessing one value for all (rev-vdW-DF2 was 50% off, and misses). The worst was four times too high, in a perfect layer that left its fragments no free site, and 3 more layers gave no value. The 10 chances that a precursor reacts at a collision were 4.2 decades off, too high in 8, which misses, and is no better than guessing one value for all (rev-vdW-DF2 was 4.0 decades off, too high in 8, and misses). About half of those references are our estimates from the dose that saturates a face, whereas the calculation is for its best site. The 12 chances that H₂ or CH₄ reacts at a collision with a metal were 1.6 decades off, too high in 12, which passes (rev-vdW-DF2 was 1.0 decades off, too high in 10, and passes). The 43 full layers' densities were 27% off, which misses. On metals the outcome was right for 42 of 43 molecules that react on heating, and 18 of 27 that leave whole, which misses. Another 5 of its slowest cases hadn't ended. No rate was checked for a precursor of Mo, Ru or Hf, on a native oxide, or for any precursor on a layer. The Al₂O₃ slab isn't in its lowest form. The values here count from the slab as it was prepared, unless they say otherwise.", "definitions": "Energies are electronic ones, in eV, with no zero-point term. A binding energy, a top and a reaction energy count from the surface and the molecule apart, and are negative where they lie lower. A reaction's top is its highest saddle, or what stands in for one, and its products may lie higher still. Its barrier is that top above the whole molecule's bound state, as it's given. No barrier was searched between that state and the gas or a path's start, so the desorption barrier is taken as the binding's size. A reaction's values are those of the site where its path was followed, and its product may lie lower at another. A table of the fastest reaction's rates takes each method's own fastest at each temperature. But on a layer each reaction's way in from the gas was followed too, and gives the top where it's the harder step. A layer's loss counts from the intact layer, with any co-reactant apart. It's that of one of the better-held molecules, so a weaker one may go sooner, and the last ones later. A method that has no value for it is given r²SCAN+rVV10's in the fates. Those and the uptakes are a freshly dosed layer's, before any co-reactant. A star marks what is bound to the surface, and ·H a molecule or ligand that has taken up a hydrogen.", "rates": {"about": "Rates are by transition-state theory, from each named method's energies on r²SCAN+rVV10's structures, with a value for each temperature. The spread is the range of the methods' logarithms. rev-vdW-DF2 and optB88-vdW are close kin, so their agreement shows little. Gases are ideal, with their translation, rigid rotation, symmetry number and spin. Calculated vibrations are r²SCAN+rVV10's harmonic ones, of the whole molecule and of the surface's light atoms that it engages. A small imaginary one counts as real, and any under 50 cm⁻¹ is raised to that. Vibrations from the clean face are r²SCAN+rVV10's harmonic ones for the same sort of state without the inhibitor, so they leave out any entropy that crowding takes. Estimated vibrations come from a rule of ours, which turns a gas's rigid motions into soft vibrations and is fitted to calculated ones, so their prefactors are only typical ones. On 919 calculated states, most of them outside that fit, it misses the free energy's thermal part by 12% on average (about 13-fold in a rate at 280 °C), and by far more with bulky ligands, so it's shifted to match a like calculated state where there is one. Every site is taken to cover 0.2 nm², to match the calculated one, to ignore its neighbours and to trap each molecule that strikes it while it's empty. Desorption follows from that by detailed balance. “At once” marks a constant over kT/h, about 10¹³ s⁻¹, where this theory fails and no spread is given. A reaction's rate is how fast an unreacted site is converted for good, if that were its only reaction. A product can fall back until its by-product leaves, or until a further step uses it up, which is assumed to take a second. Only the time that a site spends unreacted is counted, so a rate can exceed that step's. A reaction with no barrier, whose product lies below the bound molecule, is taken straight from the gas, with no wait as that molecule, so its rate is an upper limit. A layer's group that leaves as a molecule counts as lost only once it's in the gas. An H atom that splits off an arriving molecule on a metal is assumed not to return. The rate includes the wait for a molecule, so it can't exceed the collisions, and methods that all reach that limit may still differ on the barrier. Tunnelling, other conformers and a weakly bound molecule's free gliding are left out, so the spread isn't the whole error. These are single steps on an ideal face, and not rates of growth.", "celsius": [250, 400, 550], "pressures_Pa": {"inhibitor": 100, "co-reactant": 100}}, "surfaces": {"Mo(110)": {"is": "bare Mo(110)", "work_function_eV": {"r²SCAN+rVV10": 4.74}}, "Al₂O₃": {"is": "amorphous Al₂O₃ with 7.2 OH per nm²", "note": "This is one patch of 1.1 nm² of one glass, whose sites differ from each other and from other patches'.", "slab's_band_edges_from_the_vacuum_eV": {"r²SCAN+rVV10": {"highest_filled": -6.72, "lowest_empty": -2.14}, "HSE06-D3(BJ)": {"highest_filled": -7.6, "lowest_empty": -1.92}}}}, "precursor_on_the_clean_surfaces": {"Mo(110)": {"cell": "1.12 nm², 64 atoms before the gas, 3×3 k-points and 570 eV", "whole_molecule": {"held_by": "4 bonds between its F and the face's Mo and 2 bonds between its Mo and the face's Mo", "shortest_distances_Å": {"its F to the face's Mo": 2.07, "its Mo to the face's Mo": 3.21}, "its_most_stretched_bond": "Mo–F, by 13%", "bader_charge_of_the_bound_molecule_e": -1.64, "binding_energy_eV": {"r²SCAN+rVV10": -3.39, "rev-vdW-DF2": -2.59, "optB88-vdW": -2.79, "spread": "0.80 eV (24%)"}, "vibrations": "calculated", "desorption": {"log10_prefactor_per_second_at_400_C": 15.7, "log10_rate_constant_per_second": {"r²SCAN+rVV10": [-15.9, -8.8, -4.3], "rev-vdW-DF2": [-8.1, -2.8, 0.6], "optB88-vdW": [-4.3, -0.7]}}}, "fastest_reaction_by_r²SCAN+rVV10_at_400_C": {"equation": "MoF₆ → MoF₄* + F* + F*", "doubts": ["Some of these results are doubtful; see the notes after them."], "sort": "a reaction in which its Mo–F bond parts", "bader_charge_of_the_gas's_atoms_at_its_end_e": -3.02, "reaction_energy_eV": {"r²SCAN+rVV10": -6.16, "rev-vdW-DF2": -5.26, "optB88-vdW": -5.4, "spread": "0.90 eV (15%)"}, "vibrations": "calculated", "notes_on_the_results": {"doubts": ["No barrier was found on the path to its product, so its rate is an upper limit.", "Its reaction energy is that of a lower form of the product, to which no way was calculated."]}}, "other_reactions": [{"equation": "MoF₆ → MoF₄* + F* + F*, in which further bonds part too", "doubts": ["Some of these results are doubtful; see the notes after them."], "r²SCAN+rVV10": {"reaction_energy_eV": -6.08}, "notes_on_the_results": {"doubts": ["Bonds other than its own changed too, and the energies include that.", "Its reaction energy is that of a lower form of the product, to which no way was calculated."]}}]}}, "inhibitor_on_the_clean_surfaces": {"Mo(110)": {"cell": "1.12 nm², 64 atoms before the gas, 3×3 k-points and 510 eV", "whole_molecule": {"held_by": "1 bond between its N and the face's Mo", "shortest_distances_Å": {"its N to the face's Mo": 2.45}, "its_most_stretched_bond": "Si–N, by 5%", "bader_charge_of_the_bound_molecule_e": -0.12, "binding_energy_eV": {"r²SCAN+rVV10": -1.33, "rev-vdW-DF2": -1.1, "optB88-vdW": -1.15, "spread": "0.23 eV (17%)"}, "vibrations": "calculated", "desorption": {"log10_prefactor_per_second_at_400_C": 18.3, "log10_rate_constant_per_second": {"r²SCAN+rVV10": [6.1, 8.9, 10.6], "rev-vdW-DF2": [10.6, 12.0], "optB88-vdW": [7.9, 10.3, 11.7]}}}, "fastest_reaction_by_r²SCAN+rVV10_at_400_C": {"equation": "SiMe₃(NMe₂) → C₅H₁₄NSi* + H*, by C–H scission", "doubts": ["Some of these results are doubtful; see the notes after them."], "sort": "scission of one of its C–H bonds", "bader_charge_of_the_gas's_atoms_at_its_end_e": -1.11, "barrier_eV": {"r²SCAN+rVV10": 0.41, "rev-vdW-DF2": 0.4, "optB88-vdW": 0.48, "spread": "0.08 eV (20%)"}, "top_eV": {"r²SCAN+rVV10": -0.92, "rev-vdW-DF2": -0.7, "optB88-vdW": -0.67, "spread": "0.25 eV (27%)"}, "reaction_energy_eV": {"r²SCAN+rVV10": -2.35, "rev-vdW-DF2": -2.03, "optB88-vdW": -1.97, "spread": "0.38 eV (16%)"}, "vibrations": "calculated", "log10_prefactor_per_second_at_400_C": 12.0, "notes_on_the_results": {"doubts": ["By r²SCAN+rVV10 at 400 °C its H could return within a second, so its rate holds only if that H is carried off.", "Its reaction energy is that of a lower form of the product, to which no way was calculated."]}}, "log10_rate_of_the_fastest_reaction_per_site_per_second": {"r²SCAN+rVV10": [5.3, 5.2, 4.7], "rev-vdW-DF2": [5.3, 4.4, 3.5], "optB88-vdW": [5.2, 4.2, 3.3], "spread": [0.1, 1.0, 1.4]}, "other_reactions": [{"equation": "SiMe₃(NMe₂) → SiC₄H₁₂N* + CH₃*", "doubts": ["Some of these results are doubtful; see the notes after them."], "r²SCAN+rVV10": {"reaction_energy_eV": -2.36}, "notes_on_the_results": {"doubts": ["At 400 °C its product mostly falls back.", "Its reaction energy is that of a lower form of the product, to which no way was calculated."]}}, {"equation": "SiMe₃(NMe₂) → SiMe₃* + NMe₂*", "doubts": ["Some of these results are doubtful; see the notes after them."], "r²SCAN+rVV10": {"reaction_energy_eV": -2.42}, "notes_on_the_results": {"doubts": ["No path was found.", "On its path the molecule comes near its periodic image, so the values include that contact."]}}]}, "Al₂O₃": {"cell": "1.11 nm², 111 atoms before the gas, 1×1 k-points and 540 eV", "whole_molecule": {"held_by": "1 bond between its N and the face's Al", "shortest_distances_Å": {"its N to the face's Al": 2.11}, "its_most_stretched_bond": "Si–N, by 6%", "bader_charge_of_the_bound_molecule_e": 0.01, "binding_energy_eV": {"r²SCAN+rVV10": -1.18, "rev-vdW-DF2": -1.04, "optB88-vdW": -1.27, "HSE06-D3(BJ)": -1.15, "ωB97M-V": -1.3, "spread": "0.26 eV (22%)"}, "vibrations": "calculated", "desorption": {"log10_prefactor_per_second_at_400_C": 19.9, "log10_rate_constant_per_second": {"r²SCAN+rVV10": [10.2, 12.4, "at once"], "rev-vdW-DF2": [11.6, "at once", "at once"], "optB88-vdW": [9.4, 11.7, 13.2], "HSE06-D3(BJ)": [10.5, 12.6, "at once"], "ωB97M-V": [9.1, 11.5, 13.0], "spread": [2.5, null, null]}}}, "fastest_reaction_by_r²SCAN+rVV10_at_400_C": {"equation": "O–H* + SiMe₃(NMe₂) → O–SiMe₃* + HNMe₂", "doubts": ["Some of these results are doubtful; see the notes after them."], "sort": "exchange of its NMe₂ with the face's O–H", "lengths_at_its_top_Å": {"O–H, parting": 1.99, "H–N, forming": 1.04, "Si–O, forming": 2.71}, "barrier_eV": {"r²SCAN+rVV10": 0.79, "rev-vdW-DF2": 0.74, "optB88-vdW": 0.76, "HSE06-D3(BJ)": 0.78, "ωB97M-V": 0.87, "spread": "0.13 eV (16%)"}, "top_eV": {"r²SCAN+rVV10": -0.39, "rev-vdW-DF2": -0.3, "optB88-vdW": -0.51, "HSE06-D3(BJ)": -0.37}, "reaction_energy_with_the_by_product_in_the_gas_eV": {"r²SCAN+rVV10": -1.04, "rev-vdW-DF2": -0.95, "optB88-vdW": -1.1, "HSE06-D3(BJ)": -1.12, "ωB97M-V": -1.07, "spread": "0.17 eV (16%)"}, "desorption_barrier_of_the_by_product_eV": {"r²SCAN+rVV10": 0.86, "rev-vdW-DF2": 0.82, "optB88-vdW": 0.94, "HSE06-D3(BJ)": 0.86, "ωB97M-V": 0.81, "spread": "0.13 eV (15%)"}, "vibrations": "calculated", "log10_prefactor_per_second_at_400_C": 13.1, "notes_on_the_results": {"doubts": ["Its saddle is very loose, or another motion's."]}}, "log10_rate_of_the_fastest_reaction_per_site_per_second": {"r²SCAN+rVV10": [0.5, 0.0, -0.3], "rev-vdW-DF2": [-0.4, -0.7, -0.9], "optB88-vdW": [1.6, 0.9, 0.4], "HSE06-D3(BJ)": [0.3, -0.2, -0.5], "ωB97M-V": [0.9, 0.3, -0.1], "spread": [2.0, 1.6, 1.3]}, "other_reactions": [{"equation": "SiMe₃(NMe₂) → SiMe₃* + NMe₂*", "r²SCAN+rVV10": {"reaction_energy_eV": 0.02}, "notes_on_the_results": {"doubts": ["At 400 °C its product mostly falls back."]}}]}}, "inhibitor_layers": {"Mo(110)": {"form": "a layer of SiC₅H₁₄N from SiMe₃(NMe₂), held by C–Mo and N–Mo bonds (SiMe₃(NMe₂) → SiC₅H₁₄N* + ½ H₂)", "molecules_in_the_cell": 3, "molecules_per_nm2": 2.0, "height_Å": 5.5, "bonds_to_the_face": {"C–Mo": {"for_each_molecule": 2.3, "mean_Å": 2.36}, "N–Mo": {"for_each_molecule": 1.0, "mean_Å": 2.44}}, "share_of_the_face_hidden_from_above": 0.82, "widest_opening_from_above_Å": 1.9, "widest_opening_with_one_missing_Å": 7.2, "energy_of_adding_the_first_eV": {"r²SCAN+rVV10": -1.64, "rev-vdW-DF2": -1.46, "optB88-vdW": -1.42, "spread": "0.22 eV (13%)"}, "loss_by_heat": {"equation": "C₅H₁₄NSi* → CH₂* + C₄H₁₂NSi*", "doubts": ["Only the scission of one of each molecule's Si–C bonds was searched. Its other bonds may part far sooner.", "Some of these results are doubtful; see the notes after them."], "top_eV": {"r²SCAN+rVV10": 0.28, "rev-vdW-DF2": 0.26, "optB88-vdW": 0.36, "spread": "0.10 eV (36%)"}, "reaction_energy_eV": {"r²SCAN+rVV10": -0.34, "rev-vdW-DF2": -0.27, "optB88-vdW": -0.13, "spread": "0.21 eV (62%)"}, "vibrations": "calculated and estimated", "log10_rate_of_crossing_its_top_per_molecule_per_second": {"r²SCAN+rVV10": [10.1, 10.6, 11.0], "rev-vdW-DF2": [10.3, 10.8, 11.1], "optB88-vdW": [9.4, 10.1, 10.5], "spread": [0.9, 0.7, 0.6]}, "notes_on_the_results": {"doubts": ["By r²SCAN+rVV10 at 400 °C its product mostly falls back, so its rate of crossing is an upper limit on its decomposing by this path.", "In C₅H₁₄NSi* → CH₂* + C₄H₁₂NSi* nothing was followed to the gas. Its products lie where the path ended, which may be far above their lowest places. So the molecule may decompose nearly as fast as it crosses that top."]}}, "loss_by_H₂": {"equation": "C₅H₁₄NSi* + H₂ → SiMe₃(NMe₂) + H*", "doubts": ["Some of these results are doubtful; see the notes after them."], "reaction_energy_with_the_by_product_in_the_gas_eV": {"r²SCAN+rVV10": 0.46, "rev-vdW-DF2": 0.46, "optB88-vdW": 0.58, "spread": "0.12 eV (26%)"}, "vibrations": "calculated", "notes_on_the_results": {"doubts": ["Its path passes through a minimum at -1.47 eV in r²SCAN+rVV10, and its rate includes the wait there, with another state's vibrations standing in for that minimum's.", "This is of H₂'s binding. The bound molecule has a bond far longer than in the gas (H–H, by 25%), so it's only loosely called whole.", "The layer is crowded, in that its weakest molecule gains 0.4 eV less than a lone one in r²SCAN+rVV10. Any one molecule's loss can relieve that, so a fast loss may only thin the layer."]}}}, "Al₂O₃": {"form": "a layer of SiC₃H₉ from SiMe₃(NMe₂), held by Si–O bonds, in place of some of the face's H (SiMe₃(NMe₂) + H* → SiC₃H₉* + C₂H₇N)", "molecules_in_the_cell": 3, "molecules_per_nm2": 2.7, "height_Å": 3.8, "bonds_to_the_face": {"Si–O": {"for_each_molecule": 1.0, "mean_Å": 1.63}}, "share_of_the_face_hidden_from_above": 0.8, "widest_opening_with_one_missing_Å": 4.5, "face's_protons_left_in_the_cell": {"O–H": 5}, "energy_of_adding_the_first_eV": {"r²SCAN+rVV10": -1.11, "rev-vdW-DF2": -0.98, "optB88-vdW": -1.13, "HSE06-D3(BJ)": -1.21, "ωB97M-V": -1.12, "spread": "0.23 eV (21%)"}, "loss_by_heat": {"equation": "C₃H₉OSi* + H* → C₃H₁₀OSi", "top_eV": {"r²SCAN+rVV10": 0.56, "rev-vdW-DF2": 0.49, "optB88-vdW": 0.5, "HSE06-D3(BJ)": 0.61, "ωB97M-V": 0.6, "spread": "0.12 eV (21%)"}, "reaction_energy_with_the_by_product_in_the_gas_eV": {"r²SCAN+rVV10": 1.61, "rev-vdW-DF2": 1.56, "optB88-vdW": 1.82, "HSE06-D3(BJ)": 1.65, "ωB97M-V": 1.65, "spread": "0.26 eV (16%)"}, "vibrations": "calculated", "log10_rate_per_molecule_per_second": {"r²SCAN+rVV10": [4.3, 7.5, 9.4], "rev-vdW-DF2": [4.7, 7.9, 9.7], "optB88-vdW": [2.3, 6.0, 8.3], "HSE06-D3(BJ)": [3.9, 7.2, 9.1], "ωB97M-V": [3.8, 7.2, 9.2], "spread": [2.4, 1.9, 1.4]}}, "loss_by_H₂": {"equation": "C₃H₉OSi* + H₂ → C₃H₁₀OSi + H*", "reaction_energy_with_the_by_product_in_the_gas_eV": {"r²SCAN+rVV10": 2.01, "rev-vdW-DF2": 1.84, "optB88-vdW": 2.13, "HSE06-D3(BJ)": 1.99, "ωB97M-V": 2.03, "spread": "0.29 eV (14%)"}, "vibrations": "calculated"}}}, "precursor_on_a_full_layer": {"Mo(110)": {"note": "These take the layer as given, though r²SCAN+rVV10 doesn't show it to stay at 250 or 400 or 550 °C.", "cell": "1.54 nm², with 151 atoms in the slab and its layer, 2×2 k-points and a cutoff of 570 eV", "not_searched": ["No further reaction was searched, since in the learned potential the precursor reacts freely with the face itself."], "whole_molecule": {"held_by": "bonding of its F to the face's Mo", "shortest_distances_Å": {"its F to the face's Mo": 2.09}, "height_of_its_Mo_above_the_undisturbed_layer's_highest_heavy_atom_Å": -0.6, "bader_charge_of_the_bound_molecule_e": -1.55, "binding_energy_eV": {"r²SCAN+rVV10": -2.8, "rev-vdW-DF2": -2.0, "optB88-vdW": -2.3, "spread": "0.80 eV (29%)"}, "vibrations": "estimated", "desorption": {"log10_prefactor_per_second_at_400_C": 16.2, "log10_rate_constant_per_second": {"r²SCAN+rVV10": [-9.7, -3.9, -0.3], "rev-vdW-DF2": [-2.1, 2.0, 4.6], "optB88-vdW": [-5.0, -0.2, 2.8], "spread": [7.6, 5.9, 4.9]}}}, "fastest_reaction_by_r²SCAN+rVV10_at_400_C": {"equation": "MoF₆ → its products* (Mo–F parted)", "doubts": ["Some of these results are doubtful; see the notes after them."], "sort": "the reaction of a pose as DFT relaxed it", "reaction_energy_eV": {"r²SCAN+rVV10": -4.08, "rev-vdW-DF2": -3.21, "optB88-vdW": -3.58, "spread": "0.87 eV (21%)"}, "vibrations": "estimated", "notes_on_the_results": {"doubts": ["No barrier was found on the path to its product, so its rate is an upper limit.", "That nothing hinders its way from the gas is the learned potential's finding alone.", "The search moved inhibitors by up to 1.7 Å across the face, and the energies include that. No barrier to those moves was calculated, so the layer may block more than this shows."]}}, "log10_rate_of_the_fastest_reaction_per_site_per_second": {"r²SCAN+rVV10": [4.2, 4.1, 4.1], "rev-vdW-DF2": [4.2, 4.1, 4.1], "optB88-vdW": [4.2, 4.1, 4.1], "spread": [0.0, 0.0, 0.0]}, "other_reactions": [{"equation": "MoF₆ → its products* (Mo–F parted)", "doubts": ["Some of these results are doubtful; see the notes after them."], "r²SCAN+rVV10": {"reaction_energy_eV": -4.44}, "notes_on_the_results": {"doubts": ["The search moved inhibitors by up to 1.7 Å across the face, and the energies include that. No barrier to those moves was calculated, so the layer may block more than this shows.", "Other bonds changed too, or an inhibitor was pushed up, and the energies include that."]}}]}, "Al₂O₃": {"note": "These take the layer as given, though r²SCAN+rVV10 doesn't show it to stay at 250 or 400 or 550 °C.", "cell": "1.11 nm², with 147 atoms in the slab and its layer, 1×1 k-points and a cutoff of 570 eV", "doubts": ["Some of these results are doubtful; see the notes after them."], "not_searched": ["The products of exchange of its F with the face's O–H didn't keep their bonds as DFT relaxed them."], "whole_molecule": {"held_by": "hydrogen bonding of its F to the face's H", "shortest_distances_Å": {"its F to the face's H": 1.86}, "height_of_its_Mo_above_the_undisturbed_layer's_highest_heavy_atom_Å": -1.1, "bader_charge_of_the_bound_molecule_e": -0.15, "binding_energy_eV": {"r²SCAN+rVV10": -0.54, "rev-vdW-DF2": -0.35, "optB88-vdW": -0.63, "HSE06-D3(BJ)": -0.5, "spread": "0.28 eV (52%)"}, "vibrations": "estimated", "desorption": {"log10_prefactor_per_second_at_400_C": 15.3, "log10_rate_constant_per_second": {"r²SCAN+rVV10": [11.5, 12.4, 12.9], "rev-vdW-DF2": ["at once", "at once", "at once"], "optB88-vdW": [10.6, 11.7, 12.3], "HSE06-D3(BJ)": [11.8, 12.6, 13.1]}}}, "fastest_reaction_by_r²SCAN+rVV10_at_400_C": {"equation": "O–[C₃H₉Si]* + MoF₆ → O–MoF₅* + [C₃H₉Si]F, where the inhibitor's group is in square brackets", "sort": "an attack across the Si–O bond that anchors the inhibitor", "lengths_at_its_top_Å": {"Si–O, parting": 1.93, "Si–F, forming": 2.03, "Mo–O, forming": 1.95}, "barrier_eV": {"r²SCAN+rVV10": 0.88, "rev-vdW-DF2": 1.1, "optB88-vdW": 1.12, "HSE06-D3(BJ)": 1.22, "spread": "0.34 eV (39%)"}, "top_eV": {"r²SCAN+rVV10": 0.35, "rev-vdW-DF2": 0.74, "optB88-vdW": 0.49, "HSE06-D3(BJ)": 0.72, "spread": "0.39 eV (111%)"}, "reaction_energy_with_the_by_product_in_the_gas_eV": {"r²SCAN+rVV10": -1.27, "rev-vdW-DF2": -1.06, "optB88-vdW": -1.11, "HSE06-D3(BJ)": -1.25, "spread": "0.21 eV (17%)"}, "desorption_barrier_of_the_by_product_eV": "The products lie under 0.1 eV higher apart than where the path ended, which may be a strained state.", "vibrations": "calculated and estimated", "log10_prefactor_per_second_at_400_C": 10.3}, "log10_rate_of_the_fastest_reaction_per_site_per_second": {"r²SCAN+rVV10": [-5.4, -4.5, -3.8], "rev-vdW-DF2": [-9.2, -7.5, -6.3], "optB88-vdW": [-6.8, -5.6, -4.7], "HSE06-D3(BJ)": [-9.0, -7.3, -6.1], "spread": [3.8, 3.0, 2.5]}, "other_reactions": [{"equation": "MoF₆ → MoF₅* + F*", "doubts": ["Some of these results are doubtful; see the notes after them."], "r²SCAN+rVV10": {"reaction_energy_eV": -0.27}, "notes_on_the_results": {"doubts": ["Other bonds changed too, or an inhibitor was pushed up, and the energies include that."]}}], "notes_on_the_results": {"doubts": ["D3's coefficients for Mo switch near these structures, by a step of about 0.11 eV for each such atom, so HSE06-D3(BJ)'s values are less sure."]}}}, "precursor_on_a_layer_with_one_molecule_missing": {"Mo(110)": {"note": "These take the layer as given, though r²SCAN+rVV10 doesn't show it to stay at 250 or 400 or 550 °C.", "cell": "1.54 nm², with 130 atoms in the slab and its layer, 2×2 k-points and a cutoff of 570 eV", "not_searched": ["No further reaction was searched, since in the learned potential the precursor reacts freely with the face itself."], "whole_molecule": {"held_by": "bonding of its F to the face's Mo", "shortest_distances_Å": {"its F to the face's Mo": 2.08}, "height_of_its_Mo_above_the_undisturbed_layer's_highest_heavy_atom_Å": -1.3, "bader_charge_of_the_bound_molecule_e": -1.66, "binding_energy_eV": {"r²SCAN+rVV10": -4.02, "rev-vdW-DF2": -3.16, "optB88-vdW": -3.49, "spread": "0.86 eV (21%)"}, "vibrations": "estimated", "desorption": {"log10_prefactor_per_second_at_400_C": 16.2, "log10_rate_constant_per_second": {"r²SCAN+rVV10": [-21.5, -13.0, -7.7], "rev-vdW-DF2": [-13.2, -6.6, -2.5], "optB88-vdW": [-16.4, -9.1, -4.5], "spread": [8.3, 6.4, 5.2]}}}, "fastest_reaction_by_r²SCAN+rVV10_at_400_C": {"equation": "MoF₆ → its products* (Mo–F parted)", "doubts": ["Some of these results are doubtful; see the notes after them."], "sort": "the reaction of a pose as DFT relaxed it", "reaction_energy_eV": {"r²SCAN+rVV10": -5.88, "rev-vdW-DF2": -5.02, "optB88-vdW": -5.25, "spread": "0.86 eV (15%)"}, "vibrations": "estimated", "notes_on_the_results": {"doubts": ["No barrier was found on the path to its product, so its rate is an upper limit.", "That nothing hinders its way from the gas is the learned potential's finding alone."]}}, "log10_rate_of_the_fastest_reaction_per_site_per_second": {"r²SCAN+rVV10": [4.2, 4.1, 4.1], "rev-vdW-DF2": [4.2, 4.1, 4.1], "optB88-vdW": [4.2, 4.1, 4.1], "spread": [0.0, 0.0, 0.0]}}, "Al₂O₃": {"note": "These take the layer as given, though r²SCAN+rVV10 doesn't show it to stay at 250 or 400 or 550 °C.", "cell": "1.11 nm², with 135 atoms in the slab and its layer, 1×1 k-points and a cutoff of 570 eV", "not_searched": ["The products of scission of its Mo–F bond didn't keep their bonds as DFT relaxed them."], "whole_molecule": {"held_by": "bonding of its Mo to the face's O and hydrogen bonding of its F to the face's H", "shortest_distances_Å": {"its F to the face's H": 1.69, "its Mo to the face's O": 2.14}, "height_of_its_Mo_above_the_undisturbed_layer's_highest_heavy_atom_Å": -1.4, "bader_charge_of_the_bound_molecule_e": -0.26, "binding_energy_eV": {"r²SCAN+rVV10": -1.03, "rev-vdW-DF2": -0.71, "optB88-vdW": -0.96, "HSE06-D3(BJ)": -0.92, "spread": "0.32 eV (31%)"}, "vibrations": "estimated", "desorption": {"log10_prefactor_per_second_at_400_C": 17.8, "log10_rate_constant_per_second": {"r²SCAN+rVV10": [8.2, 10.3, 11.7], "rev-vdW-DF2": [11.3, 12.7, "at once"], "optB88-vdW": [8.9, 10.9, 12.2], "HSE06-D3(BJ)": [9.3, 11.2, 12.4], "spread": [3.1, 2.4, null]}}}, "fastest_reaction_by_r²SCAN+rVV10_at_400_C": {"equation": "O–H* + MoF₆ → O–MoF₅* + HF", "sort": "exchange of its F with the face's O–H", "lengths_at_its_top_Å": {"O–H, parting": 1.22, "H–F, forming": 1.14, "Mo–O, forming": 1.91}, "barrier_eV": {"r²SCAN+rVV10": 0.66, "rev-vdW-DF2": 0.63, "optB88-vdW": 0.66, "HSE06-D3(BJ)": 0.71, "spread": "0.08 eV (12%)"}, "top_eV": {"r²SCAN+rVV10": -0.38, "rev-vdW-DF2": -0.08, "optB88-vdW": -0.3, "HSE06-D3(BJ)": -0.21, "spread": "0.30 eV (79%)"}, "reaction_energy_with_the_by_product_in_the_gas_eV": {"r²SCAN+rVV10": -1.13, "rev-vdW-DF2": -1.01, "optB88-vdW": -1.21, "HSE06-D3(BJ)": -1.36, "spread": "0.35 eV (31%)"}, "desorption_barrier_of_the_by_product_eV": {"r²SCAN+rVV10": 0.39, "rev-vdW-DF2": 0.33, "optB88-vdW": 0.38, "HSE06-D3(BJ)": 0.33, "spread": "0.06 eV (15%)"}, "vibrations": "calculated and from the clean face and estimated", "log10_prefactor_per_second_at_400_C": 13.2}, "log10_rate_of_the_fastest_reaction_per_site_per_second": {"r²SCAN+rVV10": [2.9, 2.1, 1.6], "rev-vdW-DF2": [0.1, -0.1, -0.2], "optB88-vdW": [2.2, 1.5, 1.1], "HSE06-D3(BJ)": [1.3, 0.8, 0.6], "spread": [2.8, 2.2, 1.8]}, "other_reactions": [{"equation": "O–[C₃H₉Si]* + MoF₆ → O–MoF₅* + [C₃H₉Si]F, where the inhibitor's group is in square brackets", "doubts": ["Some of these results are doubtful; see the notes after them."], "r²SCAN+rVV10": {"reaction_energy_with_the_by_product_in_the_gas_eV": -1.21}, "notes_on_the_results": {"doubts": ["Its saddle wasn't followed down to the reactants and the products."]}}]}}, "comparison": {"about": "These are calculated steps on ideal slabs, and no forecast of whether or where a film grows, even where the methods agree. A rule that we built on such steps called 22 of 50 published cases of selective deposition rightly (44%), where always saying “no selectivity” gets 25. What follows comes from the same states as the rates above. The precursor's uptake is how often an empty site gains it for at least a second. Where the bound molecule stays that long, every collision is assumed to count, less any that a calculated saddle before that state turns back. Otherwise it's the collisions times the chance of its likeliest reaction that leaves its central atom there. It has a range where a product can fall back or carry that atom off, or where the whole molecule, if it ignored its neighbours, would fill most sites but leaves within a second, as the further step that uses that state up takes a second or no time. Where r²SCAN+rVV10 has a by-product leave within that second, its calculated exit is the further step, and gives no range. By our own criterion the inhibitor stays where a lone molecule takes the layer's form within 100 s at 100 Pa, and then can't return to the gas within a second. A form that loses an H to a metal, or an acidic one to a bare metallic nitride's N or a metal's adsorbed O (whose hop to the metal is assumed), stays instead unless it's over 0.2 eV uphill in free energy, with that H adsorbed or gone as H₂ at 0.1 Pa, and always where we lack the H's energy. The layer is then taken to be complete, unless heat removes one of its molecules, or takes one over the top of a scission on a metal (other than a β hydrogen's), within a second, which may only thin it, and the precursor then has no rate. Nor has it where a form that wouldn't last crosses such a top, or loses one of two fragments other than H, sooner than it returns to the gas. Otherwise, where no form stays the surface is taken to be clean, though a few molecules may still break there, and where only another form does, whose layer wasn't calculated, the precursor has no rate. A layer is full by our own cut-off on what a further molecule gains, and a missing molecule's site is as it was before the inhibitor came. Further bonds, cross-links and reactions of a molecule's leftover ligands are left out, and only a few sorts of loss were searched. A form that has given off a by-product is assumed not to return, though on a hydroxylated oxide it might, by taking a neighbouring OH's proton.", "the_inhibitor's_fate": {"Mo(110)": {"note": "These leave out a possible way of decomposing, which wasn't searched.", "r²SCAN+rVV10": ["thins or decomposes", "thins or decomposes", "thins or decomposes"], "rev-vdW-DF2": ["thins or decomposes", "thins or decomposes", "thins or decomposes"], "optB88-vdW": ["thins or decomposes", "thins or decomposes", "thins or decomposes"]}, "Al₂O₃": {"r²SCAN+rVV10": ["thins or decomposes", "thins or decomposes", "thins or decomposes"], "rev-vdW-DF2": ["thins or decomposes", "thins or decomposes", "thins or decomposes"], "optB88-vdW": ["thins or decomposes", "thins or decomposes", "thins or decomposes"], "HSE06-D3(BJ)": ["thins or decomposes", "thins or decomposes", "thins or decomposes"], "ωB97M-V": ["thins or decomposes", "thins or decomposes", "thins or decomposes"]}}, "log10_of_the_precursor's_uptake_on_Mo(110)_over_that_on_Al₂O₃": {"without the inhibitor": {"r²SCAN+rVV10": [0.0, 0.0, 0.3], "rev-vdW-DF2": [1.1, 2.0, 2.7], "optB88-vdW": [0.1, 0.7, 1.5], "spread": [1.1, 2.0, 2.4]}}, "at_400_C": {"without the inhibitor": "By r²SCAN+rVV10, on Mo(110) the precursor binds by 3.4 eV and stays, and is assumed to be taken up at every collision, which is an upper limit, as any barrier on its way in is left out. On Al₂O₃ the precursor is taken up by reacting (MoF₆ → MoF₅* + F*, with one of the face's O pulled off it and onto the Mo in the product's settled form, so that the unit has no bond to the face), at very roughly 10^4 s⁻¹. On Al₂O₃ the top is approximate, so the rate is rough. On Al₂O₃ part of that reaction's way has no calculated top, so the rate may be too high. Its calculated uptake is within tenfold on the two by r²SCAN+rVV10 and optB88-vdW, but at least tenfold faster on Mo(110) by rev-vdW-DF2. It's over 1 s⁻¹ on both by all 3 methods."}}, "run_times": {"about": "Measured hours of all the calculations that this pair draws on, most of which other records share. A card is a GPU.", "programs": ["dft", "dft", "PET-MAD-S 1.6.0", "simple-dftd3 1.7"], "r²SCAN+rVV10": {"core_hours": 2721.8}, "rev-vdW-DF2": {"core_hours": 170.55}, "optB88-vdW": {"core_hours": 188.94}, "HSE06-D3(BJ)": {"core_hours": 11.56, "card_hours": 0.23}, "ωB97M-V": {"core_hours": 26.28, "card_hours": 0.22}, "searches, and other runs": {"core_hours": 680.1, "card_hours": 0.29}}}